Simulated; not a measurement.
{"formula": "Cs3RbK4Cl8", "space_group": "R-3m", "property": "relaxed structure and formation energy", "method": {"name": "r²SCAN+rVV10", "program": "dft"}, "notes": ["A learned potential took the relaxation's first steps, and DFT finished it. No distortion of lower symmetry was looked for, except any that an order of spins or orbitals brings, so the crystal may be unstable against one.", "The hull is built from a list of measured and predicted phases of these elements, in the same method. Most of those were relaxed by a learned potential and then loosely by DFT, which in a few left the potential's cell as it was.", "A label such as K1 counts that element's sites, in the structure's order.", "The formation energy is relative to bcc Cs, bcc Rb, bcc K and Cl₂ molecules.", "Our list of phases has no other structure of this formula, so none was compared.", "The gap of a halide in r²SCAN+rVV10 is typically 25 to 35% too narrow, by our tests."], "caution": "Some of these results are doubtful; see the notes after them.", "values": {"formation_energy_eV_per_atom": -2.279, "energy_above_hull_meV_per_atom": 28, "cohesive_energy_eV_per_atom": 3.36, "band_gap_eV": 5.51, "density_g_per_cm3": 2.75, "volume_Å3_per_atom": 34.82, "magnetic_order": "none", "dimensions_of_bonding": 3, "is_polar": false, "nearest_neighbours_Å": {"K–Cl": 3.13, "Rb–Cl": 3.33, "Cs–Cl": 3.4}, "neighbours": {"Cs": "6 Cl (4 at 3.40 and 2 at 3.41 Å) [CsCl₆ octahedron, angles 85 to 95°]", "Rb": "6 Cl at 3.33 Å [RbCl₆ octahedron, angles 85 to 95°]", "K1": "6 Cl at 3.21 Å [KCl₆ octahedron, angles 86 to 94°]", "K2": "6 Cl (2 at 3.13 and 4 at 3.14 Å) [KCl₆ octahedron, angles 86 to 94°]", "Cl1": "3 K at 3.13 Å and 3 Cs at 3.41 Å", "Cl2": "3 K (2 at 3.14 and 1 at 3.21 Å), 1 Rb at 3.33 Å and 2 Cs at 3.40 Å"}, "lowest_mixture_of_other_formulas": [{"formula": "KCl", "space_group": "Fm-3m", "share_of_atoms": 0.5, "formation_energy_eV_per_atom": -2.288, "structure_is_from": "the Materials Project"}, {"formula": "CsCl", "space_group": "Pm-3m", "share_of_atoms": 0.375, "formation_energy_eV_per_atom": -2.341, "structure_is_from": "the Materials Project"}, {"formula": "RbCl", "space_group": "Pm-3m", "share_of_atoms": 0.125, "formation_energy_eV_per_atom": -2.282, "structure_is_from": "the Materials Project"}], "energy_above_that_mixture_meV_per_atom": 28}, "structure": {"cell": {"a": 9.173, "c": 22.935}, "sites": [["Cs", "9d", 0.5, 0, 0.5], ["Rb", "3b", 0, 0, 0.5], ["K", "3a", 0, 0, 0], ["K", "9e", 0.5, 0, 0], ["Cl", "6c", 0, 0, 0.2602], ["Cl", "18h", 0.163, 0.837, 0.5913]], "relaxed_in": "r²SCAN+rVV10", "before_relaxation": {"source": "a calculated one from the Alexandria database", "space_group": "R-3m", "cell": {"a": 9.435, "c": 23.176}, "sites": [["Cs", "9d", 0.5, 0, 0.5], ["Rb", "3b", 0, 0, 0.5], ["K", "3a", 0, 0, 0], ["K", "9e", 0.5, 0, 0], ["Cl", "6c", 0, 0, 0.2594], ["Cl", "18h", 0.1636, 0.8364, 0.5903]]}}, "notes_on_the_results": {"notes": ["The RbCl in the mixture lies 5 meV per atom below its usual form, which is in space group Fm-3m (COD 9009736).", "No moments survive from a start with parallel spins.", "Whether the band gap is direct is left open, since the calculated cell is nearly 4 copies of a smaller one, whose bands it folds together."], "on_the_method": {"known_error": "On compounds with a large volume per atom in our tests, it missed measured formation enthalpies by 0.06 eV per atom and volumes by 1.7% on average. Its competing phases and elements may have used any of our builds. Put on one zero, their energies agreed within 0.13 meV per atom in nine of ten, but about one magnetic run in fifty ended in another state."}}, "run_times": {"relaxation_and_ground_state": ["The learned potential PET-MAD, first guess at the structure, which DFT may not use (16 atoms): 17 s on 4 vCPUs (AMD EPYC).", "r²SCAN+rVV10 single point, 2 runs (16 atoms): 12 s (16 k-points, spin-polarised) and 19 s (4×4×4 k-mesh) on 4 vCPUs (Intel Xeon).", "r²SCAN+rVV10 relaxation (16 atoms, 16 k-points, 5 steps): 13 s on 16 vCPUs (Intel Xeon).", "r²SCAN+rVV10 single point with band energies, 2 runs (16 atoms, 16 k-points): 11 s (bands at 21 k-points) and 16 s (bands at 30 k-points) on 16 vCPUs (Intel Xeon).", "Together these used 14 vCPU-minutes."]}}